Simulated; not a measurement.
{"formula": "Na2FeGeF6", "space_group": "P1", "property": "effective masses", "method": {"name": "r²SCAN+U without spin–orbit coupling or phonons, as the bare bands' conductivity masses, averaged over each edge's carriers at 300 K", "program": "The DFT code and BoltzTraP2 26.3.1"}, "notes": ["A carrier's mass is the harmonic mean over directions.", "The distance to the next band is the least at one k-point, among the states within 0.1 eV of the edge.", "The moments are held in their order, which a real crystal may have lost at 300 K. Another order, even of nearly the same energy, can halve or double a heavy mass.", "Values are capped at 50 mₑ. A heavier mass is only rough, and the interpolation's noise can make it far too light.", "These masses can depend strongly on the U, and with the same U two codes differed by a quarter in one of our tests. Real carriers in such a crystal may hop as small polarons, which are left out.", "The remaining notes are on the crystal's structure and ground state.", "In our tests on five chlorides and bromides, the gap in r²SCAN with a U was up to 1.5 eV too narrow. We have tested no fluoride, whose gap may be several eV too narrow.", "r²SCAN+U can choose the wrong magnetic order, or give one to a crystal that really has none.", "With a U, an order of the d orbitals can distort a crystal far more than it really does."], "caution": "Some of these results are doubtful; see the notes after them.", "structure": {"cell": {"a": 5.631, "b": 5.669, "c": 5.778, "alpha": 62.25, "beta": 61.38, "gamma": 60.63}, "sites": [["Na", "1a", 0, 0, 0], ["Na", "1a", 0.487, 0.5, 0.5069], ["Fe", "1a", 0.7041, 0.7114, 0.8671], ["Ge", "1a", 0.2052, 0.2119, 0.3556], ["F", "1a", 0.0664, 0.8553, 0.6396], ["F", "1a", 0.3336, 0.6058, 0.1452], ["F", "1a", 0.4299, 0.0784, 0.6726], ["F", "1a", 0.6112, 0.8914, 0.1451], ["F", "1a", 0.8287, 0.4404, 0.6625], ["F", "1a", 0.9169, 0.3359, 0.1578]], "relaxed_in": "r²SCAN+U (U = 2.5 eV on Fe)", "starting_structure": "a calculated one from the Alexandria database"}, "values": {"electron_mass_mₑ": 1.2, "electron_masses_by_direction_mₑ": {"at 21° from the normal to the bc plane": 1.0, "at 14° from the normal to the ac plane": 1.2, "at 15° from c": 1.5}, "electron_density_of_states_mass_mₑ": 1.1, "effective_density_of_conduction_states_at_300_K_per_cm3": 3.1e+19, "distance_to_the_next_conduction_band_of_its_spin_eV": 0.28, "hole_mass_mₑ": "over 50", "hole_masses_by_direction_mₑ": {"along a": "over 50", "at 5° from [01−1]": "over 50", "at 7° from [1−1−1]": "over 50"}, "hole_density_of_states_mass_mₑ": 32, "effective_density_of_valence_states_at_300_K_per_cm3": 4.5e+21, "distance_to_the_next_valence_band_of_its_spin_eV": 0.91}, "ground_state": {"method": "r²SCAN+U", "program": "dft", "energy_above_hull_meV_per_atom": 150, "magnetic_order": "antiferromagnetic"}, "notes_on_the_results": {"notes": ["Holes: 140 mₑ along a, 750 at 5° from [01−1] and 2700 at 7° from [1−1−1], with a harmonic mean of 340. Their density-of-states mass, with all bands and valleys, is 32.0 mₑ. At the edge's own wavevector, the next band of its spin lies 1.02 eV lower. Among the states within 0.1 eV of the edge, that vertical distance falls to about 0.91 eV.", "The magnetic cell is twice as large as the crystal's primitive cell. That folds the bands, so the next band can be the same one, brought from another wavevector.", "The remaining notes are on the crystal's structure and ground state.", "The crystal's relaxation began in space group R3 with 10 atoms in the primitive cell, and didn't keep that symmetry."], "on_the_method": {"known_error": "We have no test on magnets or on bands as narrow as its holes', whose masses depend strongly on the functional and the U, and whose real carriers often hop as small polarons."}}, "run_times": {"this_property": ["r²SCAN+U single point with band energies, 6 runs (20 atoms, 180 k-points, spin-polarised): from 18 s (bands at 1 k-point) to 3.0 min (bands at 320 k-points) on 16 vCPUs, summing to 9.4 min.", "BoltzTraP2, band interpolation and Boltzmann transport (20 atoms, 10 bands, 524 irreducible k-points): 9 s on 4 vCPUs (AMD EPYC).", "Together these used 2.5 vCPU-hours."]}}